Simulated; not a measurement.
{"film": "amorphous TiSi₂O₆", "guest": "Ni", "charge": "+2", "method": "Plane-wave PAW DFT in our DFT code, at Γ, in fixed periodic cells with one added atom of the guest. Many starts were proposed by a learned potential, and r²SCAN found every structure here, with a cutoff of 330 eV, coarse grids and a held total spin. Energies are single points at those structures, with a free spin and the program's search for lower electronic states, in r²SCAN, r²SCAN+rVV10 and PBEsol at 570 eV, and in HSE06 and DD-PBE0 at 510 eV. (The cutoffs are smooth, and the program's warnings quote their upper ends, 10% higher.) Another method may prefer another site, spin or path than r²SCAN's. DD-PBE0 is PBE0 with 1/ε∞ of exact exchange, here 0.37. A full shell with a wide gap was tested for a magnetic state only in r²SCAN. There is no spin–orbit coupling, and no thermal or zero-point term. A cell's highest filled and lowest empty Kohn–Sham levels are given where they lie at the guest, shifted for its images, which can put them outside the gap.", "cells": "The film is modelled by 5 periodic cells, with no surface, which were chosen from 8 for a low energy and a wide gap. They were quenched from the melt, with springs to keep hot anions from pairing: 3 by the learned potential NEP89, under 1 GPa, at a median of about 10 K/ps and 2 by the learned potential PET-MAD-S 1.6 at a median of about 300 K/ps. The learned potential PET-MAD-S 1.6 then annealed each briefly and kept whichever of 210 or more local disturbances lowered it, and r²SCAN+rVV10 relaxed it to zero stress. This record uses 2 of them.", "check_against_measurements": "This film and charge haven't been checked. In the method's main check, which it missed, singly charged ions' barriers in SiO₂ and As₂Se₃ were about a quarter too low. Six looser comparisons were from 56% too low to 31% too high, and four disputed or doubtful measurements were missed by factors of 2 to 9.", "known_errors": "Cells' barriers scatter by a median 21% of their mean. A missed chain leaves a barrier too high, and a missed site too low. Searched twice as hard from another seed, 11 barriers under 2.8 eV moved by a mean of 7% (37% at worst). Higher ones are usually too high: 11 moved by a mean of 12% (39% at worst), mostly downwards. The RPA, at r²SCAN's structures, differed from 113 full shells' barriers by a mean of 4%, and VASP's r²SCAN from 14 barriers by 1%. In cells four times as large, 9 barriers at charge +1 moved by a mean of 1.4%, and 3 other saddles weren't found again. Real films have rarer and deeper traps, and other defects, than a few small cells do.", "film_alone": {"atoms_in_a_cell": {"O": 72, "Si": 24, "Ti": 12}, "density_g_per_cm3": 2.47, "r²SCAN_permittivity_at_Γ_as_a_median_of_three_cells": {"static": 5.7, "optical": 2.7}, "gap_at_Γ_eV": {"r²SCAN": 3.78, "r²SCAN+rVV10": 3.78, "PBEsol": 3.38, "HSE06": 5.08, "DD-PBE0": 7.1}}, "definitions": "A cell's barrier is the highest top on the lowest chain of hops found that takes the guest from its lowest site to a site at least 10 Å away, and counts from the lowest site. The search, in r²SCAN, pulled the guest from the low sites in many directions, ran elastic bands between some of them, converged the saddles that mattered, and relaxed to both sides of each. The other methods were run only at the first site and r²SCAN's one or two highest tops, so they can miss their own highest. It's that atom's own barrier, with no field and no other defect. The charge is the whole cell's, and the barrier has no correction for its images. The film's strain energy is that of its atoms as they stand, with the guest taken away, over the untouched film. Its lasting change compares the last site with the first, each emptied and relaxed. Two of the film's atoms count as bonded up to 0.33 Å over their covalent radii's sum, unless both are Si, Ge, B or P and they share two or more N, O or C neighbours. A bond is listed as broken or made only if their distance also changes by over 0.5 Å, and a metal's contacts with metals, Si or Ge aren't listed.", "this_charge's_mean_energy_over_the_stablest_at_mid-gap_eV": {"r²SCAN": 0.0, "HSE06": 0.0}, "mean_barrier_eV": {"r²SCAN": 1.59, "r²SCAN+rVV10": 1.58, "PBEsol": 1.49, "HSE06": 1.61, "DD-PBE0": 1.66}, "methods_spread_percent_of_r²SCAN's": 11, "methods_agree_on_the_cells'_order": false, "rates": {"about": "log₁₀ of the rate a second of such a move, from each method's mean barrier, with an assumed prefactor of 10¹³ a second, no field, and the film and the charge unchanged. An error of 0.2 eV is 1.5 powers of ten at 400 °C.", "100 °C": {"r²SCAN": -8.5, "r²SCAN+rVV10": -8.3, "PBEsol": -7.1, "HSE06": -8.7, "DD-PBE0": -9.4, "r²SCAN's_slowest_and_fastest_cells": [-9.2, -7.7]}, "400 °C": {"r²SCAN": 1.1, "r²SCAN+rVV10": 1.2, "PBEsol": 1.8, "HSE06": 0.9, "DD-PBE0": 0.6, "r²SCAN's_slowest_and_fastest_cells": [0.7, 1.5]}}, "by_cell": {"cell 1": {"search": "5 paths that a learned potential proposed, 203 pulls (3 of them drawing together atoms of the film that had lost a bond) and 10 bands met 119 sites and 22 converged saddles, in 7,442 force calls, of which the last 3,633 gained little or nothing.", "barrier_eV": {"r²SCAN": 1.64, "r²SCAN+rVV10": 1.67, "PBEsol": 1.56, "HSE06": 1.55, "DD-PBE0": 1.57}, "r²SCAN": {"lowest_site": {"film's_bonds_changed": {"broken": {"Si–O": 1, "Ti–O": 2}, "made": {"Ti–O": 4}}, "neighbours_Å": "O 1.89, O 2.06, O 2.11, O 2.11, O 2.15, O 2.23", "guest's_Bader_charge_e": 1.31, "cell's_moment_μB": 2.0, "guest's_Hirshfeld_moment_μB": 1.66, "highest_filled_level": {"over_the_film's_valence_edge_eV": -0.2, "share_on_the_guest": 0.39}, "film's_strain_energy_eV": 3.06, "atoms_within_3.6_Å_of_the_guest_xyz": "O -0.45 1.80 0.38; O 2.01 0.41 0.17; O 0.48 -1.92 -0.71; O 0.19 -0.26 2.09; O -1.93 -0.61 -0.71; O 0.67 0.82 -1.97; Si 2.19 1.03 -1.32; Ti -1.18 -2.10 -1.52; Ti 1.98 0.34 2.08; Si -1.80 2.18 1.12; Si -2.82 0.74 -1.10; Ti 1.12 -2.98 0.68; Si -0.46 1.77 -2.72; O -1.95 1.48 -2.23; O 2.28 -2.01 1.68; O -3.06 1.64 0.21; O -1.94 1.42 2.59; Ti -1.04 0.11 3.38"}, "highest_top": {"distance_from_the_lowest_site_Å": 9.3, "film's_bonds_changed_since_then": {"broken": {"Ti–O": 4}, "made": {"Si–O": 1, "Ti–O": 3}}, "neighbours_Å": "O 1.87, O 1.95, O 2.06, O 2.06, O 2.34", "guest's_Bader_charge_e": 1.31, "cell's_moment_μB": 2.0, "guest's_Hirshfeld_moment_μB": 1.66, "highest_filled_level": {"over_the_film's_valence_edge_eV": -1.16, "share_on_the_guest": 0.16}, "lowest_empty_level": {"over_the_film's_valence_edge_eV": 1.07, "share_on_the_guest": 0.8}, "film's_strain_energy_eV": 2.77, "atoms_within_3.6_Å_of_the_guest_xyz": "O 0.04 -1.63 -0.91; O 1.11 1.58 0.23; O -0.77 -1.17 1.51; O -1.35 0.89 -1.28; O 1.64 -0.47 1.60; Ti -0.04 2.33 -1.10; Ti -1.44 -2.31 0.15; Si 2.26 1.01 1.27; Si 0.60 -1.45 2.40; O 0.82 1.37 -2.47; O -1.29 2.96 0.27; O -3.03 -1.64 -0.04; Si 0.42 -2.97 -1.77"}, "hops": [{"top_eV": 1.3, "neighbours_at_the_top_Å": "O 1.89, O 2.00, O 2.08, O 2.10", "next_site_eV": 0.73, "neighbours_there_Å": "O 1.98, O 2.02, O 2.04, O 2.23, O 2.41", "guest_moves_Å": 3.0, "film's_largest_move_Å": 1.1, "lesser_sites_passed": 1}, {"top_eV": 1.63, "neighbours_at_the_top_Å": "O 1.96, O 2.00, O 2.04, O 2.19", "next_site_eV": 0.28, "neighbours_there_Å": "O 1.90, O 1.93, O 2.00, O 2.19", "guest_moves_Å": 4.7, "film's_largest_move_Å": 1.3, "lesser_sites_passed": 3}, {"top_eV": 0.67, "neighbours_at_the_top_Å": "O 1.85, O 1.87, O 2.02", "next_site_eV": 0.23, "neighbours_there_Å": "O 1.84, O 1.94, O 1.97, O 2.05", "guest_moves_Å": 2.0, "film's_largest_move_Å": 0.6, "lesser_sites_passed": 1}, {"top_eV": 1.64, "neighbours_at_the_top_Å": "O 1.87, O 1.95, O 2.06, O 2.06, O 2.34", "next_site_eV": 0.78, "neighbours_there_Å": "O 1.93, O 2.06, O 2.10, O 2.12, O 2.34, O 2.42", "guest_moves_Å": 2.9, "film's_largest_move_Å": 1.0, "lesser_sites_passed": 1}], "film's_bonds_changed_at_the_end": {"broken": {"Ti–O": 5}, "made": {"Si–O": 1, "Ti–O": 3}}, "lasting_change_in_the_film_eV": 0.02}}, "cell 2": {"search": "216 pulls and 8 bands met 91 sites and 20 converged saddles, in 6,144 force calls, of which the last 3,718 gained little or nothing.", "barrier_eV": {"r²SCAN": 1.53, "r²SCAN+rVV10": 1.49, "PBEsol": 1.43, "HSE06": 1.66, "DD-PBE0": 1.76}, "r²SCAN": {"lowest_site": {"film's_bonds_changed": "none", "neighbours_Å": "O 1.95, O 1.97, O 2.02, O 2.04", "guest's_Bader_charge_e": 1.35, "cell's_moment_μB": 2.0, "guest's_Hirshfeld_moment_μB": 1.73, "lowest_empty_level": {"over_the_film's_valence_edge_eV": 1.31, "share_on_the_guest": 0.84}, "film's_strain_energy_eV": 1.94, "atoms_within_3.6_Å_of_the_guest_xyz": "O 1.33 1.25 -0.69; O 1.17 -0.43 1.53; O -1.00 -0.36 -1.72; O -1.30 1.23 0.97; O -1.40 2.17 -1.52; Ti 2.64 1.31 0.64; Si -1.08 1.03 -2.64; Si 2.45 -1.43 1.12; Si -2.24 2.08 -0.13; Si -1.85 0.73 2.50; O 1.97 -2.59 0.12; O -2.36 -0.75 2.17; Ti -1.97 -2.01 -2.04; O 3.47 -0.30 0.52; O -0.56 0.71 3.44; O 0.40 1.29 -3.29"}, "highest_top": {"distance_from_the_lowest_site_Å": 3.1, "film's_bonds_changed_since_then": {"broken": {"Ti–O": 1}}, "neighbours_Å": "O 1.97, O 1.98, O 2.01", "guest's_Bader_charge_e": 1.32, "cell's_moment_μB": 2.0, "guest's_Hirshfeld_moment_μB": 1.69, "lowest_empty_level": {"over_the_film's_valence_edge_eV": 0.88, "share_on_the_guest": 0.84}, "film's_strain_energy_eV": 2.77, "atoms_within_3.6_Å_of_the_guest_xyz": "O 0.69 0.73 -1.69; O 0.84 -0.92 1.54; O 0.34 -1.65 -1.11; Ti 1.59 -2.13 0.13; O -2.31 -1.21 0.83; O 0.06 2.71 0.65; O -2.24 -0.76 -1.80; Ti 0.96 -0.87 -2.75; O 2.91 -0.95 -0.26; O -0.18 1.45 2.85; Si -3.20 -0.77 -0.48; Ti 0.43 2.53 -2.19; Si -0.85 2.67 2.02; Ti 0.17 -2.16 2.83"}, "hops": [{"top_eV": 1.53, "neighbours_at_the_top_Å": "O 1.97, O 1.98, O 2.01", "next_site_eV": 0.75, "neighbours_there_Å": "O 1.98, O 2.00, O 2.03, O 2.09", "guest_moves_Å": 4.3, "film's_largest_move_Å": 0.9, "lesser_sites_passed": 3}, {"top_eV": 1.18, "neighbours_at_the_top_Å": "O 1.94, O 2.00, O 2.02", "next_site_eV": 0.62, "neighbours_there_Å": "O 1.90, O 1.99, O 2.00, O 2.12", "guest_moves_Å": 3.1, "film's_largest_move_Å": 1.2, "lesser_sites_passed": 3}, {"top_eV": 1.47, "neighbours_at_the_top_Å": "O 1.83, O 1.92, O 2.13", "next_site_eV": 0.94, "neighbours_there_Å": "O 1.89, O 1.98, O 2.04, O 2.12", "guest_moves_Å": 2.3, "film's_largest_move_Å": 0.8, "lesser_sites_passed": 1}, {"top_eV": 1.39, "neighbours_at_the_top_Å": "O 1.87, O 1.98, O 1.98", "next_site_eV": 0.79, "neighbours_there_Å": "O 2.06, O 2.07, O 2.11, O 2.18, O 2.21", "guest_moves_Å": 2.1, "film's_largest_move_Å": 0.7}, {"top_eV": 1.22, "neighbours_at_the_top_Å": "O 1.93, O 2.06, O 2.06", "next_site_eV": 0.37, "neighbours_there_Å": "O 2.01, O 2.06, O 2.07, O 2.13, O 2.26", "guest_moves_Å": 2.0, "film's_largest_move_Å": 0.6, "lesser_sites_passed": 1}, {"top_eV": 1.21, "neighbours_at_the_top_Å": "O 1.99, O 2.01, O 2.02", "next_site_eV": 0.45, "neighbours_there_Å": "O 2.01, O 2.07, O 2.10, O 2.11, O 2.12", "guest_moves_Å": 2.3, "film's_largest_move_Å": 0.7}], "film's_bonds_changed_at_the_end": "none", "lasting_change_in_the_film_eV": 0.0}}}, "run_times": ["further relaxations at one charge, in r²SCAN at the searches' cutoff, in our DFT code, 2 runs (109 atoms): 149 to 160 s each on one H100.", "a stretch of the search for hops, in r²SCAN at the searches' cutoff, in our DFT code, 3 runs (109 atoms): 1,164 to 2,073 s each on one H100.", "searches for saddles and their ends with a learned potential, and not DFT, 2 runs (109 atoms): 493 to 561 s each on one shared H100.", "saddles from proposed paths, in r²SCAN at the searches' cutoff, in our DFT code (109 atoms): 197 s on one H100.", "single points in r²SCAN, with the search for lower states, in our DFT code, 7 runs (108 to 109 atoms): 196 to 1,095 s each on 8 vCPUs (AMD EPYC 9755).", "single points in r²SCAN, then r²SCAN+rVV10, then PBEsol, with the search for lower states, in our DFT code, 6 runs (109 atoms): 234 to 481 s each on 8 vCPUs (AMD EPYC 9755).", "single points in HSE06, then DD-PBE0, with the search for lower states, in our DFT code, 6 runs (109 atoms): 40 to 69 s each on one H100.", "relaxations of the film with the guest taken out, in r²SCAN at the searches' cutoff, in our DFT code, 2 runs (108 atoms): 200 to 306 s each on 4 vCPUs (AMD EPYC 9755)."]}